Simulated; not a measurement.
{"subject": "4H-SiC with Pb on 6.25% of the Si sites (3.0×10²¹ cm⁻³)", "series": ["Dopants on 6.25% of the Si sites of 4H-SiC (3.0×10²¹ cm⁻³)", "Pb on Si in 4H-SiC"], "host": {"name": "4H-SiC", "space_group": "P6_3mc", "conventional_vectors_ang": {"a": [1.539, -2.665, 0.0], "b": [-3.078, 0.0, 0.0], "c": [0.0, 0.0, -10.077]}, "about": "Its lattice was relaxed beforehand in our DFT code, with r²SCAN.", "conduction_edge_at": "M", "valence_edge_at": "Γ"}, "cell": {"about": "One neutral dopant in a periodic cell with the undoped lattice, so the dopants form an ordered array, all of them substitutional, with no pairs, clusters or compensating defects. It doesn't show whether so much can be dissolved, or how much of it would be active in a real sample. In particular, one neutral dopant can't form a negative DX centre by taking another's electron.", "formula": "Si15C16Pb", "nearest_dopants_apart_ang": 6.2, "vectors_ang": [[6.156, 0.0, 0.0], [-3.078, 5.331, 0.0], [0.0, 0.0, 10.077]]}, "structure": {"method": "r²SCAN in VASP 6.6.1 (our patched build), on a k-mesh of 4×4×4, shifted off Γ, with our own optimiser. PBEsol first relaxed 12 starts with no symmetry in a cell of 72 atoms: the dopant on each of the 2 distinct sites, and on the best one or two, with its neighbours moved out or in, with a bond broken in either of two ways, and shaken. r²SCAN then relaxed the lowest few there, each with the symmetry that it nearly had, and the best once more with no symmetry and a bond stretched. The lowest, and up to three others that might be lower at this concentration, were then relaxed in this cell. A form with less symmetry is taken only if it's lower by about 0.03 eV. In r²SCAN, a dopant whose valence differs from the replaced atom's began with a moment, and unless one is given lost it, or was lower without it. A hybrid's own relaxation, which wasn't run, might trap a carrier that this leaves free.", "site": "Si 2b, beside 4 C (hexagonal)", "point_group": "3m", "keeps_the_site's_symmetry": true, "dopant's_move_ang": 0.04, "bonds_ang": ["C 2.101", "C 2.101", "C 2.101", "C 2.135"], "the_replaced_atom's_bonds_ang": ["C 1.886", "C 1.886", "C 1.886", "C 1.895"], "atoms_near_the_dopant_ang": ["Pb 0.000 0.000 0.000", "C 1.695 0.978 -0.765", "C -1.695 0.978 -0.765", "C 0.000 -1.957 -0.765", "C 0.000 0.000 2.135"], "other_forms": [{"energy_over_it_eV": 0.1, "site": "Si 2a, beside 4 C (quasi-cubic)", "point_group": "3m", "keeps_the_site's_symmetry": true, "dopant's_move_ang": 0.06, "bonds_ang": ["C 2.101", "C 2.101", "C 2.101", "C 2.126"]}], "notes": ["Another site or form lies close, and the other methods might prefer it."]}, "lattice_strain": {"method": "r²SCAN in VASP 6.6.1 (our patched build): the doped cell's stress, less the undoped cell's and corrected for the plane waves' cutoff and the forces left on its atoms, over the host's stiffness. This is the strain that would free the cell, to first order, averaged over the dopant's orientations. It includes the free carriers' own effect. The bands below are at the undoped lattice, and the gap's further change is the undoped host's under this strain, in r²SCAN.", "known_error": "Against measured lattices, for 17 dopants in Si, Ge, diamond, GaAs, GaSb and two oxides, the median error in the strain over the dopants' density was 0.25 Å³, or 9%, with every sign right, which passed our check. In those oxides, Nb's in SrTiO₃ was 1% too large, and Sn's in In₂O₃ 37% too small. It has no layered host.", "mean_linear_strain_percent": 1.342, "by_axis_percent": {"across c": 1.308, "along c": 1.411}, "linear_strain_over_the_dopants'_density_ang3": 4.44, "gap's_further_change_eV": -0.025}, "bands": {"method": "Each method is a self-consistent run in VASP 6.6.1 (our patched build) on the structure above, with a Gaussian smearing of 0.08 eV and no spin–orbit coupling. Our own script unfolds its orbitals by projecting them on the host's Bloch states. A doped cell's band edge is where most of the weight of the host's edge state has gone, so the dopant's own states may lie in the gap beyond it. Where the dopant splits degenerate states, an edge or valley is the mean of those that fold onto one k-point of the cell. Changes are from the same cell with no dopant, and an edge's own shift is against the mean potential at the cores of the host's atoms beyond the dopant's neighbours. A share on an atom is that of the weight within all the atoms' spheres. Carriers count as free where over half of their orbital (or 35%, if that gives a whole number of them) lies on the host's few states nearest the edge, or nearly all on its nearest dozen, and the edge itself holds some. Two filled orbitals that share one such state evenly count as one. The plane waves reach 430 eV, with the PAW files C_GW, Pb_d_GW and Si_GW. HSE06 takes Pb_d for the dopant. The array folds host states near the conduction edge onto each other, and the dopant's self-consistent potential mixes them. The scattering potential is the root-mean-square matrix element between those that first become nearly level, about 0.00 eV from the edge and 1.18 Å⁻¹ apart, times the cell's volume. Where a second band is nearly level at the same wavevector, the mean includes the element with it too, which may be zero by symmetry. In the Born approximation the rate of scattering between them goes as its square. It isn't a mobility, and says nothing of scattering between other states. It's left out where the dopant mixes them strongly with further levels.", "known_error": "For 11 isovalent dopants in tetrahedral hosts and In₂O₃, HSE06's change of gap, with the lattice free, always had the measured sign, and a median error of 0.02 eV, or 18% (15 to 34% in the meta-GGAs). It missed our check on the differences between one host's dopants. In our tests on F in ZnO and Al in Si, a cutoff of 620 eV with finer grids moved the meta-GGAs' change of gap, Fermi level and mass by at most 1%. For Al in 54 atoms of Si, a finer k-mesh moved HSE06's by 3%, 1% and under 1%. The array's shape matters. For 147 dopants in two shapes of cell, scaled to one concentration, r²SCAN's change of gap differed by a median of 0.012 eV (28% of it), and for one in ten by over 0.04 eV, or more than its own size.", "HSE06, a screened hybrid": {"k_mesh": "3×3×3, through Γ", "spin": "It was run without spin.", "outcome": "It gives no free carriers.", "undoped_gap_eV": 3.137, "conduction_edge": {"shift_eV": 0.172, "weight_kept_percent": 92, "on_the_dopant_percent": 4.3, "split_between": [{"shift_eV": -0.148, "weight_percent": 21}, {"shift_eV": 0.074, "weight_percent": 30}, {"shift_eV": 0.388, "weight_percent": 30}, {"shift_eV": 0.496, "weight_percent": 10}]}, "valence_edge": {"note": "It isn't well defined, since the dopant spreads its weight over levels that lie well apart.", "split_between": [{"shift_eV": -0.373, "weight_percent": 42}, {"shift_eV": 0.333, "weight_percent": 49}]}, "gap_between_the_cell's_filled_and_empty_bands_at_the_k_points_run_eV": 2.655, "conduction_band_at_the_level_that_one_electron_for_each_dopant_would_reach": {"slope_over_the_undoped_band's": 0.95, "at_each_pair_of_k_points": [1.0, 0.91, 0.88, 1.01], "with_only_the_seven_nearest_put_down_to_the_array": 0.94, "with_the_array's_own_slowing": 0.97, "weight_kept_percent": 89, "on_the_dopant_percent": 2.9, "mostly_in_its_shell": "d", "on_the_replaced_atom_when_undoped_percent": 4.5}, "scattering_potential_for_electrons_eV_ang3": 34.0}, "r²SCAN, a meta-GGA": {"k_mesh": "6×6×6, shifted off Γ", "spin": "It was run without spin.", "outcome": "It gives no free carriers.", "undoped_gap_eV": 2.605, "conduction_edge": {"shift_eV": 0.18, "weight_kept_percent": 91, "on_the_dopant_percent": 4.8, "split_between": [{"shift_eV": -0.14, "weight_percent": 22}, {"shift_eV": 0.083, "weight_percent": 31}, {"shift_eV": 0.407, "weight_percent": 29}, {"shift_eV": 0.51, "weight_percent": 10}]}, "valence_edge": {"note": "It isn't well defined, since the dopant spreads its weight over levels that lie well apart.", "split_between": [{"shift_eV": -0.358, "weight_percent": 42}, {"shift_eV": 0.315, "weight_percent": 49}]}, "gap_between_the_cell's_filled_and_empty_bands_at_the_k_points_run_eV": 2.15, "conduction_band_at_the_level_that_one_electron_for_each_dopant_would_reach": {"slope_over_the_undoped_band's": 0.95, "at_each_pair_of_k_points": [1.0, 0.91, 0.87, 1.01], "with_only_the_seven_nearest_put_down_to_the_array": 0.94, "with_the_array's_own_slowing": 0.97, "weight_kept_percent": 88, "on_the_dopant_percent": 3.5, "mostly_in_its_shell": "d", "on_the_replaced_atom_when_undoped_percent": 4.6}, "scattering_potential_for_electrons_eV_ang3": 35.0}, "TASK, a meta-GGA made for band gaps": {"k_mesh": "6×6×6, shifted off Γ", "spin": "It was run without spin.", "outcome": "It gives no free carriers.", "undoped_gap_eV": 2.955, "conduction_edge": {"note": "It isn't well defined, since the dopant spreads its weight over levels that lie well apart.", "split_between": [{"shift_eV": -0.132, "weight_percent": 23}, {"shift_eV": 0.116, "weight_percent": 37}, {"shift_eV": 0.469, "weight_percent": 22}, {"shift_eV": 0.596, "weight_percent": 8}]}, "valence_edge": {"note": "It isn't well defined, since the dopant spreads its weight over levels that lie well apart.", "split_between": [{"shift_eV": -0.378, "weight_percent": 42}, {"shift_eV": 0.329, "weight_percent": 50}]}, "gap_between_the_cell's_filled_and_empty_bands_at_the_k_points_run_eV": 2.493, "conduction_band_at_the_level_that_one_electron_for_each_dopant_would_reach": {"slope_over_the_undoped_band's": 0.93, "at_each_pair_of_k_points": [0.95, 0.89, 0.88, 1.0], "with_only_the_seven_nearest_put_down_to_the_array": 0.93, "with_the_array's_own_slowing": 0.95, "weight_kept_percent": 82, "on_the_dopant_percent": 3.6, "mostly_in_its_shell": "d", "on_the_replaced_atom_when_undoped_percent": 4.6}}, "LAK, a meta-GGA made for gaps and bonding": {"k_mesh": "6×6×6, shifted off Γ", "spin": "It was run without spin.", "outcome": "It gives no free carriers.", "undoped_gap_eV": 3.008, "conduction_edge": {"shift_eV": 0.164, "weight_kept_percent": 92, "on_the_dopant_percent": 4.6, "split_between": [{"shift_eV": -0.154, "weight_percent": 22}, {"shift_eV": 0.082, "weight_percent": 32}, {"shift_eV": 0.382, "weight_percent": 28}, {"shift_eV": 0.503, "weight_percent": 10}]}, "valence_edge": {"note": "It isn't well defined, since the dopant spreads its weight over levels that lie well apart.", "split_between": [{"shift_eV": -0.352, "weight_percent": 46}, {"shift_eV": 0.387, "weight_percent": 46}]}, "gap_between_the_cell's_filled_and_empty_bands_at_the_k_points_run_eV": 2.467, "conduction_band_at_the_level_that_one_electron_for_each_dopant_would_reach": {"slope_over_the_undoped_band's": 0.95, "at_each_pair_of_k_points": [1.0, 0.92, 0.87, 1.02], "with_only_the_seven_nearest_put_down_to_the_array": 0.95, "with_the_array's_own_slowing": 0.97, "weight_kept_percent": 87, "on_the_dopant_percent": 3.4, "mostly_in_its_shell": "d", "on_the_replaced_atom_when_undoped_percent": 4.7}, "scattering_potential_for_electrons_eV_ang3": 34.0}, "agreement": "The methods agree on the number of free carriers."}, "run_times": ["PBEsol relaxation of a doped cell in VASP, 12 runs (72 atoms): 184 to 326 s each on 8 vCPUs (AMD EPYC, Intel Xeon).", "r²SCAN relaxation of a doped cell in VASP, 2 runs (72 atoms): 594 to 817 s each on 16 vCPUs (AMD EPYC).", "r²SCAN relaxation of a doped cell in VASP (72 atoms): 826 s on 32 vCPUs (AMD EPYC).", "r²SCAN relaxation of a doped cell in VASP, 2 runs (32 atoms): 301 to 319 s each on 8 vCPUs (AMD EPYC).", "r²SCAN stress of the doped cell in VASP (32 atoms): 579 s on 8 vCPUs (AMD EPYC).", "r²SCAN stress of the undoped cell in VASP (32 atoms): 356 s on 8 vCPUs (AMD EPYC).", "r²SCAN bands of the doped cell in VASP (32 atoms): 298 s on 16 vCPUs (AMD EPYC).", "r²SCAN bands of the undoped cell in VASP (32 atoms): 197 s on 16 vCPUs (AMD EPYC).", "TASK bands of the doped cell in VASP (32 atoms): 282 s on 16 vCPUs (AMD EPYC).", "TASK bands of the undoped cell in VASP (32 atoms): 255 s on 16 vCPUs (AMD EPYC).", "LAK bands of the doped cell in VASP (32 atoms): 269 s on 16 vCPUs (AMD EPYC).", "LAK bands of the undoped cell in VASP (32 atoms): 255 s on 16 vCPUs (AMD EPYC).", "HSE06 bands of the doped cell in VASP (32 atoms): 835 s on 32 vCPUs (Intel Xeon).", "HSE06 bands of the undoped cell in VASP (32 atoms): 1,070 s on 32 vCPUs (Intel Xeon)."]}